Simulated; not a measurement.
{"formula": "Ca2Co2Si2C", "space_group": "C2/m", "property": "magnetic ground state among collinear orders", "method": {"name": "r²SCAN", "program": "dft", "known_error": "On metals of V to Ni other than oxides and halides in our tests, it told rightly whether a magnet has a net moment or is an antiferromagnet in 82 of 96, made strong magnets' net moments 14% too large on average, and gave moments to 13 of 22 that have no magnetic order. Its competing phases and elements may have used any of our builds. Put on one zero, their energies agreed within 0.13 meV per atom in nine of ten, but about one magnetic run in fifty ended in another state."}, "notes": ["The moments are spins alone, and a site's is that within a sphere whose radius is about 0.4 of its atom's shortest bond.", "r²SCAN puts the magnetic metals Cr, Fe and Co too low in energy beside many of their compounds, so one that has been made can seem unstable, most of all where that element is among its competing phases.", "Plain r²SCAN's moments in the antiferromagnetic metals that we tested were about right where the measured ones are large, but 1 to 2 μB too high where those are about 2 μB or less. Plain r²SCAN also gives moments, small or large, to many metals that have no magnetic order."], "caution": "Some of these results are doubtful; see the notes after them.", "structure": {"cell": {"a": 10.486, "b": 3.957, "c": 6.932, "beta": 130.54}, "sites": [["Ca", "4i", 0.4349, 0, 0.1677], ["Co", "4i", 0.1965, 0, 0.3049], ["Si", "4i", 0.1575, 0, 0.5933], ["C", "2a", 0, 0, 0]], "relaxed_in": "r²SCAN", "starting_structure": "a calculated one from the Alexandria database"}, "values": {"magnetic_order": "antiferromagnetic", "kind_of_order_is_decided_in_this_method": true, "net_moment_μB_per_formula_unit": 0.0, "site_moments_μB": {"Co": [0.44, -0.44]}, "list_of_orders": [{"order": "the ground state's order (spins opposed in none of the Co–Co pairs at 2.91 Å, all at 3.49 Å and none at 5.06 Å)", "energy_meV_per_magnetic_atom": -3.7}, {"order": "parallel spins (0.2 μB on Co)", "energy_meV_per_magnetic_atom": 0}, {"order": "spins opposed in half of the Co–Co pairs at 2.91 Å, all at 3.49 Å and all at 5.06 Å (0.3 μB on Co)", "energy_meV_per_magnetic_atom": 2.5}, {"order": "spins opposed in none of the Co–Co pairs at 2.91 Å, all at 3.49 Å and all at 5.06 Å", "energy_meV_per_magnetic_atom": 3.0}]}, "ground_state": {"method": "r²SCAN", "program": "dft", "energy_above_hull_meV_per_atom": 60}, "notes_on_the_results": {"notes": ["By their coarse meshes of k-points, the list's energies can be several meV off.", "Spins are parallel out to 2.92 Å, and opposed in all of the Co–Co pairs at 3.49 Å and in none at 3.96 Å. The spins form (001) layers 2.1 to 3.2 Å apart, two up and two down. DFT often gives a metal weak moments that the real one lacks, so this one's may not be real.", "This is the lowest state found from 13 collinear starts. The list's distances and energies, per Co, are from rougher runs with fewer k-points, on the structure relaxed from parallel spins. With the two compared states relaxed and with the full k-points, this state lies 4.0 meV per Co below parallel spins. The list leaves out the state without moments, which lies at +3.8."]}}